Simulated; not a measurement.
{"formula": "Mn2Sb", "space_group": "P4/nmm", "property": "the formation energy and the cohesive energy", "method": {"name": "the RPA on formation and cohesion, starting from the crystal as relaxed in r²SCAN", "program": "VASP 6.6.1", "as_run": ["VASP calculated the energy by the RPA, with exact exchange, on r²SCAN's orbitals, for the structure that r²SCAN relaxed, and moved no atom."], "by_quantity": ["formation energy: RPA; from α-Mn", "cohesive energy: RPA"], "in_general": "Exact exchange plus correlation in the random-phase approximation (RPA), on r²SCAN's orbitals, for the relaxed crystal, its elements and most free atoms, without vibrations. It takes metals and magnets. In our tests it missed 41 measured formation enthalpies by 0.05 eV per atom on average, and r²SCAN by 0.07. Twelve light insulators' cohesive energies were 0.1 to 0.4 eV per atom below the measurements in Goldzak et al. (2022). VASP gives the exchange and correlation energies. In a second check, our DFT code repeats them for the crystal and most elements, but no free atom. Our own scripts combine and extrapolate runs with several cutoffs, k-meshes, boxes and frozen cores.", "caveats": ["In our two tests on magnetic alloys the RPA was no surer than r²SCAN: both came within 0.02 eV per atom of CoPt's measured formation enthalpy, and bound FePt about 0.1 too strongly.", "The error is judged from the changes with the k-mesh and from tests against a second program. The cohesive energy's error also has an allowance for the free atoms, which is largest, and partly a guess, for an open d shell. Both errors leave out the RPA's own error.", "The RPA's orbitals, r²SCAN's and not PBEsol's, were chosen here partly because they matched measured energies and volumes slightly better, in tests that may have included this crystal."]}, "notes": ["VASP calculated the energy by the RPA, with exact exchange, on r²SCAN's orbitals, for the structure that r²SCAN relaxed, and moved no atom.", "In our two tests on magnetic alloys the RPA was no surer than r²SCAN: both came within 0.02 eV per atom of CoPt's measured formation enthalpy, and bound FePt about 0.1 too strongly.", "Each code has its own such shift, which cancels in a formation energy as far as the atoms keep their elements' moments.", "The error is judged from the changes with the k-mesh and from tests against a second program. The cohesive energy's error also has an allowance for the free atoms, which is largest, and partly a guess, for an open d shell. Both errors leave out the RPA's own error. The calculations went as far as 64 k-points for Mn₂Sb."], "structure": {"origin_choice": 2, "cell": {"a": 4.169, "c": 6.505}, "sites": [["Mn", "2a", 0.75, 0.25, 0], ["Mn", "2c", 0.25, 0.25, 0.2885], ["Sb", "2c", 0.25, 0.25, 0.7204]], "relaxed_in": "r²SCAN", "starting_structure": "a measured one from the Crystallography Open Database"}, "values": {"formation_energy_by_the_RPA_in_eV_per_atom": "-0.24 (from α-Mn)", "cohesive_energy_by_the_RPA_in_eV_per_atom": 2.79}, "notes_on_the_results": {"notes": ["Formation energy by the RPA: −0.24 ± 0.06 eV per atom, from α-Mn (space group I-43m) and rhombohedral Sb (space group R-3m), whose energies were found beforehand. That form of Mn is over our size limit for this set-up of the RPA, so its energy is taken as that of antiferromagnetic γ-Mn (space group I4/mmm), less the 64 meV per atom by which PBE puts that above it. r²SCAN makes the moments of metallic Mn too large, so the magnetic part of its energy is the RPA's on PBEsol's orbitals, which in VASP lowers the metal's energy by 0.03 eV for each Mn atom. Solid Sb is as r²SCAN+rVV10 relaxed it, and Mn as PBE did.", "r²SCAN itself gives a formation energy of −0.170 eV per atom, from antiferromagnetic δ-Mn (space group Im-3m, lower in r²SCAN than its usual form).", "Cohesive energy by the RPA: 2.79 ± 0.09 eV per atom, from free atoms, without zero-point motion. For comparison, it gives 2.46 for α-Mn and 2.73 for rhombohedral Sb, in eV per atom.", "r²SCAN itself gives a cohesive energy of 3.17 eV per atom.", "Mn₂Sb was run with spin, in the magnetic order that it was relaxed in, and r²SCAN's orbitals give it up to 4.0 μB on an atom.", "The energy of Mn₂Sb is lowered by an estimated 0.02 eV per atom, in step with its pure elements' when their magnetism is taken from PBEsol's orbitals, which give truer moments."], "on_the_method": {"uncertainty_of_the_calculation": {"formation energy": "0.06 eV per atom", "cohesive energy": "0.09 eV per atom"}}}, "run_times": {"this_calculation": ["Choice of k-meshes: 1 s on 4 vCPUs (AMD EPYC).", "VASP, r²SCAN ground state, 2 runs (6 atoms, spin-polarised): 53 s (12 k-points) and 17 min (3,888 k-points) on 16 vCPUs (AMD EPYC).", "VASP, RPA@r²SCAN total energy with its ground state (6 atoms, 12 k-points, 460 eV cutoff, all bands, 307 eV response cutoff, spin-polarised): 44 min on 32 vCPUs (AMD EPYC).", "VASP, EXX@r²SCAN energy with its ground state, 2 runs (6 atoms, 18 k-points, spin-polarised): 1.7 to 2.0 min each on 16 vCPUs.", "VASP, RPA@r²SCAN total energy at reduced cutoffs with its ground state (6 atoms, 12 k-points, 380 eV cutoff, bands to 197 eV, 135 eV response cutoff, spin-polarised): 3.7 min on 16 vCPUs (AMD EPYC).", "VASP, RPA@r²SCAN total energy at reduced cutoffs with its ground state, 2 runs (6 atoms, 380 eV cutoff, bands to 197 eV, 135 eV response cutoff, spin-polarised): 17 min (32 k-points) and 49 min (4×4×4 k-mesh) on 32 vCPUs (AMD EPYC).", "Together these used 66 vCPU-hours."]}}